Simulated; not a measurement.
{"formula": "Rb7SmFe6O2(PO4)8", "space_group": "P-1", "property": "band gap and magnetic moments under pressure", "method": {"name": "r²SCAN+U (U = 2.5 eV on Fe), from cells of slightly less and more volume with the shape and atoms relaxed, at 0 K", "program": "our DFT code", "known_error": "In our tests of r²SCAN on nine mostly stiff crystals without moments, the gap's dE/d ln V was on average 1.0 eV from the measured one and its dE/dP 7 meV per GPa, though a soft crystal's error per GPa can be many times that, and those tests say nothing of a magnet's slopes; none of those tests used our PAW files with 4f in the core."}, "notes": ["With 4f held in the core, the band edges are those of the other electrons, and the real crystal may have a 4f level between them.", "The remaining notes are on the crystal's structure and ground state.", "Sm is calculated as trivalent, with its 4f electrons held in the core, so their moment and levels are left out. Its PAW file is pslibrary's, regenerated with an added f projector that was set by agreement with VASP.", "Sm's empty 4f level may really lie below the conduction band, and narrow the gap.", "In our tests on oxides, the gap in r²SCAN with a U missed measured ones by 0.5 eV on average, and was about as often too wide as too narrow.", "r²SCAN+U can choose the wrong magnetic order, or give one to a crystal that really has none."], "structure": {"cell": {"a": 9.33, "b": 9.92, "c": 10.042, "alpha": 92.06, "beta": 93.95, "gamma": 116.07}, "sites": [["Rb", "1a", 0, 0, 0], ["Rb", "2i", 0.1253, 0.9751, 0.3745], ["Rb", "2i", 0.1819, 0.4398, 0.9082], ["Rb", "2i", 0.4263, 0.7915, 0.6588], ["Sm", "1g", 0, 0.5, 0.5], ["Fe", "2i", 0.335, 0.0931, 0.7554], ["Fe", "2i", 0.3419, 0.4223, 0.2772], ["Fe", "2i", 0.3455, 0.894, 0.0338], ["P", "2i", 0.0586, 0.7568, 0.7843], ["P", "2i", 0.2899, 0.3305, 0.5701], ["P", "2i", 0.3053, 0.7346, 0.3072], ["P", "2i", 0.4111, 0.2327, 0.0386], ["O", "2i", 0.0793, 0.6282, 0.7128], ["O", "2i", 0.1169, 0.2713, 0.2161], ["O", "2i", 0.1266, 0.7825, 0.9326], ["O", "2i", 0.1462, 0.9028, 0.7106], ["O", "2i", 0.1647, 0.3913, 0.5556], ["O", "2i", 0.2079, 0.714, 0.428], ["O", "2i", 0.216, 0.1749, 0.6282], ["O", "2i", 0.2432, 0.8063, 0.1991], ["O", "2i", 0.2845, 0.5809, 0.2491], ["O", "2i", 0.318, 0.2195, 0.9004], ["O", "2i", 0.3217, 0.0865, 0.1082], ["O", "2i", 0.3367, 0.3048, 0.429], ["O", "2i", 0.4128, 0.7331, 0.9726], ["O", "2i", 0.4131, 0.368, 0.1195], ["O", "2i", 0.4342, 0.441, 0.6615], ["O", "2i", 0.4317, 0.0069, 0.8766], ["O", "2i", 0.484, 0.8388, 0.3551]], "relaxed_in": "r²SCAN+U (U = 2.5 eV on Fe)", "starting_structure": "a calculated one from the Materials Project"}, "values": {"gap_slope_with_pressure_meV_per_GPa": 33.1, "gap_slope_with_log_volume_eV": -1.67, "least_direct_gap_slope_with_log_volume_eV": -1.67, "log_moment_slope_with_log_volume": 0.0, "hydrostatic_bulk_modulus_GPa": 50.5}, "ground_state": {"method": "r²SCAN+U", "program": "our DFT code", "energy_above_hull_meV_per_atom": 0, "band_gap_eV": 2.58, "magnetic_order_without_4f_moments": "antiferromagnetic"}, "notes_on_the_results": {"notes": ["With 2% less and more volume (steps of 0.02 in ln V), and the shape and atoms relaxed, in the same magnetic order, the pressure changes by +1.06 and −0.96 GPa, which is a bulk modulus of 50.5 GPa. Each 1% of volume changes a by 0.29%, b by 0.42% and c by 0.33%, and the angles too.", "The r²SCAN+U gap changes by +33 meV when squeezed and by −34 meV when stretched, so dE/d ln V is −1.67 eV and dE/dP is 33.1 meV per GPa.", "The gap stays direct, so the least direct gap has nearly the same slope.", "The integral of the spin density's size, which is 0.52 μB per atom, changes by 0.00% when squeezed and by 0.00% when stretched, so d ln m/d ln V is 0.00."]}, "run_times": {"this_property": ["Our DFT code, r²SCAN+U relaxation in a fixed cell, 11 runs (112 atoms, 32 k-points, spin-polarised): from 2.9 min (1 step) to 42 min (7 steps) on 16 vCPUs, summing to 3.0 h.", "Our DFT code, r²SCAN+U single point with band energies, 3 runs (112 atoms, 32 k-points, spin-polarised): from 3.0 min (bands at 40 k-points) to 7.6 min (bands at 34 k-points) on 16 vCPUs, summing to 17 min.", "Together these used 53 vCPU-hours."]}}